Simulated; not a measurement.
{"formula": "C28H20Cl6N4", "space_group": "P-1", "property": "relaxed structure and formation energy", "method": {"name": "r²SCAN+rVV10", "program": "dft", "known_error": "On molecular and organic crystals with hydrogen in our tests, none with a Hubbard U, it put 14 formation energies 0.1 eV per atom below their measured enthalpies, and made volumes 5% too small, on average. Its competing phases and elements may have used any of our builds. Put on one zero, their energies agreed within 0.13 meV per atom in nine of ten, but about one magnetic run in fifty ended in another state."}, "notes": ["The hull is built from a list of measured and predicted phases of these elements, in the same method. Most of those were relaxed by a learned potential and then loosely by DFT, which in a few left the potential's cell as it was.", "The formation energy leaves out zero-point energy, which matters with so much hydrogen.", "The cohesive energy is relative to free atoms, and not to free molecules.", "An organic compound can lie far above the hull and still keep, since its bonds change only over high barriers.", "The groups are judged by their atoms' distances, and leave out bonds to metals.", "A label such as C1 counts that element's sites, in the structure's order.", "The formation energy is relative to graphite, H₂ molecules, N₂ molecules and Cl₂ molecules.", "Our list of phases has no other structure of this formula, so none was compared."], "caution": "Some of these results are doubtful; see the notes after them.", "structure": {"cell": {"a": 6.194, "b": 9.233, "c": 12.328, "alpha": 70.67, "beta": 76.96, "gamma": 83.83}, "sites": [["C", "2i", 0.0129, 0.4136, 0.1649], ["C", "2i", 0.061, 0.8997, 0.7212], ["C", "2i", 0.0635, 0.6458, 0.4299], ["C", "2i", 0.0947, 0.4231, 0.5974], ["C", "2i", 0.1002, 0.1698, 0.3078], ["C", "2i", 0.1445, 0.6574, 0.8603], ["C", "2i", 0.1399, 0.3292, 0.2488], ["C", "2i", 0.1623, 0.571, 0.5267], ["C", "2i", 0.1805, 0.8151, 0.8039], ["C", "2i", 0.2222, 0.0905, 0.3955], ["C", "2i", 0.3679, 0.1688, 0.4214], ["C", "2i", 0.3896, 0.7561, 0.1317], ["C", "2i", 0.4006, 0.3258, 0.3565], ["C", "2i", 0.4397, 0.5885, 0.6209], ["H", "2i", 0.0403, 0.5354, 0.1228], ["H", "2i", 0.0911, 0.0207, 0.6761], ["H", "2i", 0.1189, 0.7592, 0.3754], ["H", "2i", 0.1626, 0.3624, 0.6746], ["H", "2i", 0.197, 0.9691, 0.4421], ["H", "2i", 0.2447, 0.5916, 0.9229], ["H", "2i", 0.3054, 0.8683, 0.8256], ["H", "2i", 0.3472, 0.6413, 0.1923], ["H", "2i", 0.4336, 0.4665, 0.6724], ["H", "2i", 0.461, 0.1164, 0.4898], ["N", "2i", 0.2921, 0.4033, 0.2727], ["N", "2i", 0.3188, 0.6536, 0.5451], ["Cl", "2i", 0.1421, 0.8526, 0.0921], ["Cl", "2i", 0.4175, 0.2679, 0.9916], ["Cl", "2i", 0.4895, 0.1443, 0.7967]], "relaxed_in": "r²SCAN+rVV10", "before_relaxation": {"source": "a measured one from the Crystallography Open Database", "space_group": "P-1", "cell": {"a": 6.234, "b": 9.344, "c": 12.612, "alpha": 70.96, "beta": 77.61, "gamma": 84.16}, "sites": [["C", "2i", 0.0186, 0.4105, 0.1668], ["C", "2i", 0.0577, 0.8978, 0.7226], ["C", "2i", 0.062, 0.644, 0.4327], ["C", "2i", 0.0947, 0.4251, 0.5951], ["C", "2i", 0.1029, 0.1712, 0.3072], ["C", "2i", 0.1373, 0.6594, 0.8596], ["C", "2i", 0.1427, 0.3275, 0.2501], ["C", "2i", 0.1596, 0.571, 0.527], ["C", "2i", 0.1747, 0.8148, 0.8044], ["C", "2i", 0.224, 0.0928, 0.3937], ["C", "2i", 0.3694, 0.1697, 0.4198], ["C", "2i", 0.3931, 0.754, 0.132], ["C", "2i", 0.4025, 0.3246, 0.3566], ["C", "2i", 0.437, 0.5903, 0.6198], ["H", "2i", 0.0431, 0.5151, 0.1288], ["H", "2i", 0.0847, 0.0024, 0.6855], ["H", "2i", 0.104, 0.7435, 0.3865], ["H", "2i", 0.1579, 0.3737, 0.6601], ["H", "2i", 0.204, 0.988, 0.433], ["H", "2i", 0.2204, 0.6025, 0.9154], ["H", "2i", 0.2814, 0.8623, 0.824], ["H", "2i", 0.357, 0.6502, 0.1856], ["H", "2i", 0.4228, 0.4852, 0.66], ["H", "2i", 0.4475, 0.1201, 0.4795], ["N", "2i", 0.295, 0.402, 0.2746], ["N", "2i", 0.3166, 0.6551, 0.5462], ["Cl", "2i", 0.1477, 0.8482, 0.0939], ["Cl", "2i", 0.4182, 0.2641, 0.9892], ["Cl", "2i", 0.4884, 0.1483, 0.7967]]}}, "values": {"formation_energy_eV_per_atom": -0.024, "energy_above_hull_meV_per_atom": 323, "cohesive_energy_eV_per_atom": 5.02, "band_gap_eV": 1.73, "gap_is_direct": true, "least_direct_gap_eV": 1.73, "density_g_per_cm3": 1.6, "volume_Å3_per_atom": 11.17, "magnetic_order": "none", "covalent_groups_of_non_metals_per_formula_unit": {"C26H18N4": 1, "CHCl3": 2}, "dimensions_of_bonding": 0, "is_polar": false, "nearest_neighbours_Å": {"C–H": 1.08, "C–N": 1.28, "C–C": 1.37, "C–Cl": 1.77}, "neighbours": {"C1, C2, C3, C4, C6, C9, C10 and C11": "1 H at 1.08 to 1.09 Å and 2 C at 1.37 to 1.42 Å (C–C–C 119 to 122°)", "C5": "3 C (1 at 1.41, 1 at 1.42 and 1 at 1.43 Å)", "C7, C8 and C13": "1 N at 1.32 to 1.39 Å and 2 C at 1.40 to 1.46 Å", "C12": "1 H at 1.09 Å and 3 Cl (2 at 1.77 and 1 at 1.78 Å)", "C14": "1 H at 1.09 Å, 1 N at 1.28 Å and 1 C at 1.46 Å (N–C–C 121°)", "H1, H2, H3, H4, H5, H6, H7, H8, H9 and H10": "1 C at 1.08 to 1.09 Å", "N1 and N2": "2 C at 1.28 to 1.39 Å (118 to 121° apart)", "Cl1, Cl2 and Cl3": "1 C at 1.77 to 1.78 Å"}, "lowest_mixture_of_other_formulas": [{"formula": "C", "share_of_atoms": 0.474}, {"formula": "NH4Cl", "space_group": "P-43m", "share_of_atoms": 0.345, "formation_energy_eV_per_atom": -0.706, "structure_is_from": "the Materials Project"}, {"formula": "NH4(HCl)3Cl", "space_group": "R3c", "share_of_atoms": 0.138, "formation_energy_eV_per_atom": -0.674, "structure_is_by_analogy": true}, {"formula": "CH4", "space_group": "I-43m", "share_of_atoms": 0.043, "formation_energy_eV_per_atom": -0.258, "structure_is_from": "the Materials Project"}], "energy_above_that_mixture_meV_per_atom": 323}, "measured": ["Measured at 110 K: a = 6.234 Å, b = 9.344 Å, c = 12.612 Å, α = 70.96°, β = 77.61° and γ = 84.16° (Patra and Goldberg, New Journal of Chemistry, 2003; COD 7050569). The relaxed volume is 4.5% smaller. In the measured cell, the relaxed fractional coordinates put every atom but H within 0.06 Å of its measured place, and every H within 0.21 Å. A measured place of H is often rough, above all where it was found with X-rays, which hardly see H and put it too near the atom that it is bonded to."], "notes_on_the_results": {"notes": ["DFT reaches this structure both by itself and after a learned potential has taken the relaxation's first steps. No distortion of lower symmetry was looked for, except any that an order of spins or orbitals brings, so the crystal may be unstable against one.", "The strongest bonds, judged by their lengths, form separate C₂₆H₁₈N₄ and CHCl₃ groups, and the shortest contact between those is H–H at 2.10 Å. That joins two of one kind of part, and not parts of different kinds. Between atoms other than H it is C–N at 3.16 Å.", "No moments survive from a start with parallel spins.", "The band gap is direct, at Γ. The valence bands are as high at the zone-boundary point k = (0, 0.5, 0), to within 0.01 eV. Here k is in the reciprocal axes of the conventional cell.", "In our tests on crystals of molecules, so narrow a gap in r²SCAN+rVV10 was typically 25 to 40% narrower than HSE06's, which may itself be too narrow."]}, "run_times": {"relaxation_and_ground_state": ["The learned potential PET-MAD, first guess at the structure, which DFT may not use (58 atoms): 46 s on 4 vCPUs (AMD EPYC).", "r²SCAN+rVV10 single point, 2 runs (58 atoms, 16 k-points, spin-polarised): 17 to 25 s each on 16 vCPUs.", "r²SCAN+rVV10 relaxation, 4 runs (58 atoms): from 24 s (16 k-points, 7 steps) to 38 s (16 k-points, 13 steps) on 16 vCPUs (AMD EPYC), summing to 1.9 min.", "r²SCAN+rVV10 single point with band energies, 2 runs (58 atoms, 16 k-points): 14 s (bands at 29 k-points) and 22 s (bands at 80 k-points) on 16 vCPUs (AMD EPYC).", "Together these used 54 vCPU-minutes."]}}